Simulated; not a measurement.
{"what": "The least recoil energy that knocks SiCl off a surface, as in sputtering and in the ion step of plasma atomic layer etching", "surface": "Si₀.₅Ge₀.₅(100)-(2×1), with one H on each dimer atom, then modified (H replaced by Cl: 6 in the cell, or 4.9 per nm²)", "kick": "It's given to the group SiCl, led by its Si, along the outward normal. All its atoms get the same velocity, whereas a real collision usually hits one. Of a recoil of the Si alone, only 44% would be the motion of the group as a whole, so its threshold could be quite different.", "series": "Other records change the material, its ending, the modifier, its coverage, the kicked atoms or the angle.", "method": "Born–Oppenheimer molecular dynamics in plane-wave PAW DFT, with r²SCAN in VASP, a cutoff of 400 eV and no dipole correction. It has a shifted 2×2 mesh, Gaussian smearing of 0.08 eV, whose free energy it follows, and the PAW files Cl, Ge, H and Si.", "search": "The kicked atoms are given one common velocity, and the rest start still, at 0 K. Velocity Verlet moves them on VASP's forces, with no thermostat and a time step that keeps each move under about 0.1 Å. As bonds stretch, the electrons are solved again from spin-polarised starts, and a lower state is taken. A trial near the threshold then goes back to about where that state became the lower. The energy that it still gains is added to the outward motion of the kicked atoms and their ligands. A trial ends once the leading atom has turned back, or has come clear, with whatever it carries, by 2.5 Å more than the covalent radii's sum and at least 4 Å, or by 0.8 Å less once it's over the whole slab and pulled by under 0.2 eV/Å. One that does neither in 1.6 ps or 700 steps, or that nears the slab's next image, counts as not leaving. One that is clear counts as leaving if it has energy to spare. That is its kinetic energy along the normal, less the binding that remains and the numerical drift of the total energy, of which a hot molecule, or one with atoms that weren't kicked, is charged only its rise's share. The binding comes from the slab and the fragment calculated apart, each neutral and as it stands. Kicks are tried until one that takes it off and one that doesn't lie within 6%. That assumes that a stronger kick never does less, which can fail where the atom runs into others or can take them with it. Where that seemed likely, a weaker kick was tried too.", "limits": "This is one site and one direction, and counts only the first flight. What leaves is taken to be neutral, and the electrons stay in their lowest state that was found. Their total spin is free to change, which a real flight may be too quick for, and would then cost more. There are no vibrations, which would spread the threshold, and no spin–orbit coupling, which would lower it for a heavy open-shell atom. It isn't the ion energy at which sputtering begins, since an ion passes on only part of its energy, and that has to be turned outwards.", "check_against_measurements": "Three thresholds in r²SCAN were checked against electron-beam damage. A threshold's largest part is the energy to free an atom, which was checked by 24 elements' cohesive energies, without zero-point or spin–orbit terms. In r²SCAN those are a mean of 0.36 eV (6%) off, and the differences between elements 0.51 eV (25%), of which 94% have the right sign. The three thresholds meet the marks that were set beforehand, and those differences miss theirs, of 20%. Neither check has a surface of this sort, so it's unchecked.", "slab": "Cl₆Ge₂₈H₁₈Si₂₈, over 122 Å². The slab was cut from the bulk crystal, with 7 atomic layers and an H-capped back. The lowest 2 layers and their H are held. Of the surface before its modification: The alloy is one random arrangement, with each layer half Ge and every dimer Si–Ge, whereas Ge gathers at a real face. The modified layer is the lowest, in r²SCAN+rVV10 in our DFT code, of those that learned potentials proposed after 6,074 trial structures. A plasma leaves a layer that is less ordered, and often thicker. Its lattice is r²SCAN+rVV10's, from our DFT code. Its free atoms were relaxed in r²SCAN in VASP, to a largest force of 0.04 eV/Å.", "threshold_in_r²SCAN": {"eV": 7.66, "between_eV": [7.55, 7.965], "found": "where the spare energy vanishes, by interpolation", "the_Si_leaves_just_above_it_as": "SiCl", "ratio_to_the_frozen_removal_energy": 1.32, "note": "After a kick of 7.55 eV, SiCl comes clear, but too slowly along the normal to get away. It then still has 0.5 eV of sideways motion, and wasn't followed further, so it might bounce off, and a kick under this threshold remove it in the end."}, "the_kicked_atoms": {"about": "In r²SCAN, before the kick. Bonds are judged by distance, up to 1.25 times the covalent radii's sum, but none is counted between a compound's cations, and only one for an H on a non-metal. Bader's charges scatter by about 0.1 e between like atoms, and divide a bond between the host's own atoms unreliably.", "kicked_mass_Da": 63.5, "depth_of_the_Si_under_the_highest_atom_Å": 2.03, "bonds_to_the_rest_Å": {"Si–Ge": [2.38, 2.39, 2.45]}, "bonds_within_the_group_Å": {"Si–Cl": [2.06]}, "Bader_charges_e": {"the_kicked_Si": 1.0, "the_whole_group": 0.26, "mean_of_the_atoms_that_hold_it": {"Ge": -0.11}}, "the_slab's_gap_on_these_k_points_eV": 1.53}, "frozen_removal_energy": {"about": "The energy to take the kicked atoms far away with every atom frozen, theirs and the slab's, as single points on the r²SCAN structure. The slab and the free atoms are each neutral, and each the lowest that a few starting spins led to. The other methods start from r²SCAN's electronic states, and only rVV10 has long-range dispersion. Nothing relaxes, so it's more than a desorption energy.", "eV": {"r²SCAN": 5.79, "r²SCAN+rVV10": 6.03, "PBEsol": 5.72, "RPBE": 4.83, "HSE06": 5.84}, "the_methods": "agree that it costs energy", "spread_eV": 1.2, "spread_%_of_r²SCAN's": 20.8, "moments_in_r²SCAN_μB": {"free SiCl": 1, "the slab that is left": 1.0}}, "trials_in_r²SCAN": [{"kick_eV": 7.55, "outcome": "SiCl comes clear, but would fall back", "after_fs": 275, "steps_calculated": 127, "highest_rise_of_the_group's_centre_Å": 4.64, "kinetic_energy_along_the_normal_eV": 0.05, "binding_that_remains_eV": 0.18, "spare_eV": -0.15, "gained_by_changes_of_spin_state_eV": 0.06, "drift_of_the_total_energy_%_of_the_kick": 0.5}, {"kick_eV": 7.965, "outcome": "SiCl leaves", "after_fs": 200, "steps_calculated": 93, "highest_rise_of_the_group's_centre_Å": 4.77, "kinetic_energy_along_the_normal_eV": 0.63, "binding_that_remains_eV": 0.24, "spare_eV": 0.38, "gained_by_changes_of_spin_state_eV": 0.04, "drift_of_the_total_energy_%_of_the_kick": 0.3}, {"kick_eV": 8.403, "outcome": "SiCl leaves", "after_fs": 157, "steps_calculated": 74, "highest_rise_of_the_group's_centre_Å": 4.53, "kinetic_energy_along_the_normal_eV": 1.3, "binding_that_remains_eV": 0.37, "spare_eV": 0.86, "gained_by_changes_of_spin_state_eV": 0.05, "drift_of_the_total_energy_%_of_the_kick": 0.9}], "the_slowest_flight_that_left": {"about": "In r²SCAN, after the kick of 7.965 eV. The rise, the kinetic energy and the pull are along the normal, for the centre of mass of the kicked atoms with any ligands that hung on them, less any that have broken away. Their moment is that within the PAW spheres, which hold only part of it.", "columns": ["fs", "rise_Å", "kinetic_energy_eV", "the_cell's_potential_energy_eV", "pull_back_eV_per_Å", "moment_μB"], "rows": [[12.22, 0.59, 6.84, 1.08, 3.39, 0.0], [23.82, 1.08, 4.94, 2.71, 4.07, 0.0], [36.7, 1.53, 3.37, 4.13, 2.35, 0.0], [54.3, 2.04, 2.44, 4.94, 1.31, 0.07], [74.1, 2.55, 1.9, 4.96, 0.95, 0.0], [96.1, 3.04, 1.47, 5.41, 0.81, 0.0], [120.3, 3.52, 1.12, 5.81, 0.63, 0.17], [148.9, 4.02, 0.87, 5.91, 0.43, 0.21], [181.9, 4.52, 0.69, 6.3, 0.25, 0.25]], "hardest_pull_eV_per_Å": 4.07, "at_a_rise_of_Å": 1.08, "as_SiCl_comes_clear": {"angle_from_the_normal_deg": 34, "kinetic_energy_of_its_sideways_motion_eV": 0.3, "kinetic_energy_of_its_rotation_and_vibration_eV": 0.12, "kinetic_energy_of_the_slab_eV": 0.65, "largest_move_of_an_atom_of_the_slab_Å": 1.21}}, "tests_of_the_method": {"The frozen removal energy in r²SCAN on a Γ-centred 3×3 mesh": {"eV": 5.78, "difference_eV": -0.01, "difference_%": -0.1}}, "structure": {"about": "In Å, with atoms counted from 0.", "cell": [[11.067, 0.0, 0.0], [0.0, 11.067, 0.0], [0.0, 0.0, 25.2]], "symbols": ["Si", "Si", "Ge", "Si", "Ge", "Si", "Ge", "Ge", "Ge", "Si", "Ge", "Si", "Si", "Si", "Ge", "Ge", "H", "H", "H", "H", "H", "H", "H", "H", "H", "H", "H", "H", "H", "H", "H", "H", "Si", "Ge", "Ge", "Si", "Ge", "Si", "Si", "Ge", "Si", "Ge", "Si", "Ge", "Si", "Ge", "Ge", "Si", "Ge", "Si", "Si", "Ge", "Si", "Ge", "Ge", "Si", "Ge", "Si", "Si", "Ge", "Ge", "Ge", "Si", "Si", "Si", "Ge", "Si", "Ge", "Si", "Ge", "Si", "Ge", "Cl", "Cl", "Cl", "Cl", "H", "H", "Cl", "Cl"], "positions": [[8.3, 5.533, 2.959], [0.0, 8.3, 2.959], [8.3, 0.0, 2.959], [0.0, 2.767, 2.959], [2.767, 5.533, 2.959], [5.533, 8.3, 2.959], [2.767, 0.0, 2.959], [5.533, 2.767, 2.959], [9.683, 4.15, 4.343], [1.383, 6.917, 4.343], [9.683, 9.683, 4.343], [1.383, 1.383, 4.343], [4.15, 4.15, 4.343], [6.917, 6.917, 4.343], [4.15, 9.683, 4.343], [6.917, 1.383, 4.343], [7.483, 4.721, 2.046], [9.133, 6.326, 2.044], [0.831, 9.102, 2.049], [10.237, 7.505, 2.044], [7.467, 10.225, 2.018], [9.121, 0.841, 2.006], [10.257, 1.954, 2.036], [0.807, 3.582, 2.037], [3.584, 6.371, 2.0], [1.93, 4.685, 2.029], [6.342, 9.119, 2.042], [4.724, 7.488, 2.036], [1.928, 10.234, 2.017], [3.598, 0.842, 2.015], [6.372, 3.599, 2.017], [4.704, 1.916, 2.021], [0.05, 5.515, 5.702], [2.755, 8.277, 5.745], [11.067, 0.045, 5.762], [2.724, 2.806, 5.672], [5.536, 5.533, 5.722], [8.258, 8.3, 5.685], [5.547, 11.049, 5.714], [8.334, 2.74, 5.79], [1.365, 4.125, 7.125], [4.165, 6.917, 7.224], [1.4, 9.704, 7.062], [4.116, 1.386, 6.99], [6.938, 4.166, 7.065], [9.662, 6.9, 6.99], [6.905, 9.666, 7.16], [9.718, 1.398, 7.233], [2.728, 5.482, 8.606], [5.545, 8.307, 8.639], [2.766, 11.057, 8.372], [5.531, 2.784, 8.371], [8.277, 5.543, 8.373], [11.048, 8.332, 8.37], [8.339, 11.051, 8.628], [0.044, 2.765, 8.576], [4.204, 4.072, 9.961], [6.993, 6.855, 9.854], [4.103, 9.773, 9.84], [6.825, 1.416, 9.92], [9.654, 4.236, 9.86], [1.284, 6.965, 9.915], [9.758, 9.604, 9.922], [1.46, 1.303, 9.833], [6.04, 5.1, 11.108], [8.792, 7.787, 11.155], [4.996, 0.459, 11.122], [7.758, 3.327, 11.118], [10.527, 6.056, 11.146], [2.245, 8.88, 11.079], [0.482, 10.612, 11.062], [3.253, 2.179, 11.18], [5.563, -0.13, 13.011], [2.749, 8.403, 13.141], [-0.01, 5.496, 13.053], [0.024, 11.154, 12.994], [2.838, 2.516, 12.622], [8.378, 8.151, 12.59], [8.263, 2.85, 13.179], [5.598, 5.65, 13.04]], "held_atoms": [0, 1, 2, 3, 4, 5, 6, 7, 8, 9, 10, 11, 12, 13, 14, 15, 16, 17, 18, 19, 20, 21, 22, 23, 24, 25, 26, 27, 28, 29, 30, 31], "kicked_atoms": [68, 74], "direction_of_the_kick": [0, 0, 1], "moves_of_over_0.2_Å_by_the_end_of_the_trial_at_7.965_eV": {"Si 42": [-0.04, -0.1, 0.17], "Si 52": [0.07, 0.15, 0.26], "Ge 53": [-0.1, -0.12, 0.25], "Si 57": [0.07, 0.12, 0.3], "Si 58": [-0.1, -0.14, 0.18], "Ge 60": [0.45, 0.3, 0.09], "Ge 61": [-0.35, -0.52, 0.2], "Si 62": [-0.08, -0.11, 0.3], "Ge 65": [-0.26, 0.29, 0.71], "Ge 67": [0.33, 0.19, 0.11], "Si 68": [0.1, 0.1, 4.8], "Ge 69": [-0.27, -0.35, 0.13], "Cl 73": [-0.13, 0.07, 0.2], "Cl 74": [-1.37, 1.44, 4.74], "H 77": [-0.81, 0.89, 0.03], "Cl 78": [-0.03, 0.17, 0.22]}}, "run_times": ["r²SCAN relaxation in VASP (80 atoms): 321 s on 32 vCPUs (AMD EPYC).", "single point in VASP (r²SCAN), 7 runs (78 to 80 atoms): 115 to 703 s each on 32 vCPUs (AMD EPYC, Intel Xeon).", "single points of a free atom or molecule in VASP, in several spin states (r²SCAN), 4 runs (2 atoms): 33 to 61 s each on 16 vCPUs (AMD EPYC).", "a leg of a r²SCAN trajectory in VASP, 8 runs (80 atoms): 1,027 to 4,818 s each on 32 vCPUs (AMD EPYC, Intel Xeon).", "single points in VASP (r²SCAN, r²SCAN+rVV10, PBEsol, RPBE), 2 runs (78 to 80 atoms): 313 to 416 s each on 32 vCPUs (AMD EPYC, Intel Xeon).", "single points of a free atom or molecule in VASP, in several spin states (r²SCAN, r²SCAN+rVV10, PBEsol, RPBE) (2 atoms): 73 s on 16 vCPUs (AMD EPYC).", "r²SCAN single point in VASP, with Bader's charges by critic2 (80 atoms): 118 s on 32 vCPUs (AMD EPYC).", "single points in VASP (r²SCAN, HSE06), 2 runs (78 to 80 atoms): 878 to 2,464 s each on 32 vCPUs (AMD EPYC).", "single points of a free atom or molecule in VASP, in several spin states (r²SCAN, HSE06) (2 atoms): 100 s on 16 vCPUs (AMD EPYC)."]}